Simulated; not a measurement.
{"pair": "He–He", "atomic_numbers": [2, 2], "series": ["Short-range repulsion between He and another atom", "Short-range repulsion between two atoms of one element"], "about": "The energy of two neutral atoms as they're pushed together, over that of the separate atoms in the same method. It sets how an ion scatters and slows in plasma etching, sputtering and implantation. Each value is that of the lowest electronic state found with the nuclei at rest. A real collision can be too fast to stay in that state, and can eject electrons, and in a solid the neighbours change the last few eV.", "method": "All-electron calculations in PySCF, spin-unrestricted, with scalar relativity (spin-free X2C), Gaussian nuclei, density fitting and no spin–orbit coupling. The basis is Dyall's uncontracted all-electron triple-zeta one, to which we added even-tempered diffuse functions, and d and f functions in its gaps. It has no counterpoise correction. Of the functionals, r²SCAN is the main one, and only ωB97M-V has a term for dispersion.", "search": "At each distance r²SCAN searched the spins and the numbers of filled σ, π, δ and φ orbitals, in the like double-zeta basis, with real orbitals and the symmetry C2v. It moved one electron at a time, tried the neighbouring distances' configurations and orbitals, and tried opposite spins on the two atoms. The other methods ranked up to twelve of its configurations within 2 eV of its lowest, in that basis. Its own lowest few and each of theirs were then run in the triple-zeta basis, where each method gives its lowest. They all start from r²SCAN's orbitals, so they can miss a state that it puts higher or lacks, as where Hartree–Fock would part the two spins further, or slide into another of the same symmetry. No solution's stability was tested, so one may be a saddle point, and too high. For each free atom, up to eight within 2 eV were run in every method. A d-block atom was also run from every high-spin filling of its s and d orbitals, and of their hybrids. Under about 100 eV, Hartree–Fock then made a like search of its own for the pair, and gives the lower of its two results. MP2 and CCSD(T) weren't run on that search's states.", "correlated_methods": "CCSD(T) is unrestricted MP2 in the triple-zeta basis, plus the difference between CCSD(T) and MP2 in the double-zeta one, without its highest empty orbitals. For the pair it's the lowest over the configurations that are lowest in r²SCAN, ωB97M-V or MP2. A run with an amplitude over 0.6 has broken down, and isn't counted, for the pair or for an atom. CCSD(T) also needs the same Hartree–Fock determinant in both bases. So under 100 eV it isn't given where a jump in the difference between their MP2 correlation energies suggests otherwise, as at about 0.2% of points. MP2 and CCSD(T) correlate all 4 electrons.", "formulas": "ZBL, Kr–C and Molière aren't calculations of this pair. They're the general screened Coulomb formulas that simulators of sputtering and implantation use, with the last two on Firsov's screening length, as in SDTrimSP's manual (Mutzke et al., report IPP 2019-02).", "numerical_checks": "A sample of 89 pairs was searched again, about twice as widely. Atoms with open d shells are the hardest to search, and there is one such atom in 39 of those pairs, and two in 14. Of the sample's 1845 distances, the second search was over 0.05 eV lower at 5 (at worst by 0.08 eV, for Mg–La at 2.2 Å, or 4% of its energy of 2.11 eV), and the first at 4 (at worst by 0.12 eV, for Br–Zr at 2 Å, or 7.1% of its energy of -1.67 eV). At 24 test geometries of 12 pairs, a much finer grid, exact integrals on the same density, and dropping fewer nearly dependent functions each moved r²SCAN's repulsion by at most 0.004 eV, and at most 0.7%.", "lab_check": "Pairs of noble gases missed our check against 26 curves of 14 pairs, which were fitted to the scattering of fast beams between 1954 and 1974, and mostly come from one review (Leonas, Sov. Phys. Usp. 15, 266 (1973)). At the middles of those curves, from 0.4 to 78 eV, r²SCAN's closest approach is off by a mean 5.4% (the mark was 5%, the signed mean is +3.7% and the worst 13%), CCSD(T)'s by 5.4% and the ZBL formula's by 9.7%. In its changes between pairs, of a mean 0.61 Å, r²SCAN is off by 21% (the mark was a third), with the right sign in 219 of the 222 over 0.1 Å.", "doubts": ["Some of these results are doubtful; see the notes after them."], "free_atoms_in_r²SCAN": {"He": {"spin": 0, "highest_filled_level_eV": -16.54}}, "energies_eV": [{"distance_Å": 0.05, "r²SCAN": 923.8, "LDA": 925.2, "PBE0": 923.6, "ωB97M-V": 923.1, "Hartree–Fock": 923.5, "MP2": 923.6, "CCSD(T)": 923.4, "ZBL": 880.6, "Kr–C": 940.2, "Molière": 900.6}, {"distance_Å": 0.07, "r²SCAN": 603.4, "LDA": 604.6, "PBE0": 603.1, "ωB97M-V": 602.6, "Hartree–Fock": 602.9, "MP2": 603.3, "CCSD(T)": 602.9, "ZBL": 572.1, "Kr–C": 622.4, "Molière": 593.2}, {"distance_Å": 0.1, "r²SCAN": 370.7, "LDA": 371.6, "PBE0": 370.4, "ωB97M-V": 369.9, "Hartree–Fock": 370.1, "MP2": 370.6, "CCSD(T)": 370.1, "ZBL": 350.9, "Kr–C": 390.8, "Molière": 371.6}, {"distance_Å": 0.125, "r²SCAN": 267.4, "LDA": 268.1, "PBE0": 267.1, "ωB97M-V": 266.7, "Hartree–Fock": 266.8, "MP2": 267.3, "CCSD(T)": 266.8, "ZBL": 253.4, "Kr–C": 286.8, "Molière": 272.9}, {"distance_Å": 0.15, "r²SCAN": 202.1, "LDA": 202.7, "PBE0": 201.9, "ωB97M-V": 201.6, "Hartree–Fock": 201.5, "MP2": 202.1, "CCSD(T)": 201.6, "ZBL": 191.6, "Kr–C": 220.1, "Molière": 209.7}, {"distance_Å": 0.2, "r²SCAN": 127.4, "LDA": 127.8, "PBE0": 127.3, "ωB97M-V": 127.2, "Hartree–Fock": 126.8, "MP2": 127.4, "CCSD(T)": 127.1, "ZBL": 119.8, "Kr–C": 141.4, "Molière": 135.1}, {"distance_Å": 0.25, "r²SCAN": 88.2, "LDA": 88.17, "PBE0": 88.04, "ωB97M-V": 88.12, "Hartree–Fock": 87.6, "MP2": 88.25, "CCSD(T)": 88.43, "ZBL": 80.91, "Kr–C": 98.0, "Molière": 93.79}, {"distance_Å": 0.3, "r²SCAN": 65.23, "LDA": 64.95, "PBE0": 65.09, "ωB97M-V": 65.17, "Hartree–Fock": 64.86, "MP2": 65.42, "CCSD(T)": 65.58, "ZBL": 57.43, "Kr–C": 71.45, "Molière": 68.48}, {"distance_Å": 0.35, "r²SCAN": 50.82, "LDA": 50.25, "PBE0": 50.76, "ωB97M-V": 50.87, "Hartree–Fock": 50.74, "MP2": 51.21, "CCSD(T)": 51.36, "ZBL": 42.22, "Kr–C": 54.0, "Molière": 51.86}, {"distance_Å": 0.4, "r²SCAN": 40.57, "LDA": 39.73, "PBE0": 40.52, "ωB97M-V": 40.59, "Hartree–Fock": 41.41, "MP2": 41.43, "CCSD(T)": 41.2, "ZBL": 31.88, "Kr–C": 41.93, "Molière": 40.4}, {"distance_Å": 0.45, "r²SCAN": 32.94, "LDA": 32.06, "PBE0": 32.89, "ωB97M-V": 32.97, "Hartree–Fock": 34.14, "MP2": 33.6, "CCSD(T)": 33.55, "ZBL": 24.59, "Kr–C": 33.25, "Molière": 32.2}, {"distance_Å": 0.5, "r²SCAN": 27.07, "LDA": 26.21, "PBE0": 27.02, "ωB97M-V": 27.11, "Hartree–Fock": 28.2, "MP2": 27.67, "CCSD(T)": 27.64, "ZBL": 19.29, "Kr–C": 26.82, "Molière": 26.14}, {"distance_Å": 0.6, "r²SCAN": 18.59, "LDA": 17.83, "PBE0": 18.5, "ωB97M-V": 18.59, "Hartree–Fock": 19.43, "MP2": 18.97, "CCSD(T)": 18.96, "ZBL": 12.38, "Kr–C": 18.13, "Molière": 18.02}, {"distance_Å": 0.7, "r²SCAN": 12.8, "LDA": 12.17, "PBE0": 12.68, "ωB97M-V": 12.77, "Hartree–Fock": 13.35, "MP2": 12.99, "CCSD(T)": 12.98, "ZBL": 8.305, "Kr–C": 12.75, "Molière": 13.0}, {"distance_Å": 0.8, "r²SCAN": 8.766, "LDA": 8.253, "PBE0": 8.639, "ωB97M-V": 8.71, "Hartree–Fock": 9.109, "MP2": 8.824, "CCSD(T)": 8.821, "ZBL": 5.765, "Kr–C": 9.231, "Molière": 9.703}, {"distance_Å": 0.9, "r²SCAN": 5.963, "LDA": 5.543, "PBE0": 5.842, "ωB97M-V": 5.899, "Hartree–Fock": 6.169, "MP2": 5.951, "CCSD(T)": 5.95, "ZBL": 4.113, "Kr–C": 6.839, "Molière": 7.424}, {"distance_Å": 1.0, "r²SCAN": 4.033, "LDA": 3.685, "PBE0": 3.923, "ωB97M-V": 3.967, "Hartree–Fock": 4.152, "MP2": 3.986, "CCSD(T)": 3.986, "ZBL": 3.001, "Kr–C": 5.163, "Molière": 5.79}, {"distance_Å": 1.1, "r²SCAN": 2.714, "LDA": 2.422, "PBE0": 2.617, "ωB97M-V": 2.65, "Hartree–Fock": 2.779, "MP2": 2.653, "CCSD(T)": 2.654, "ZBL": 2.23, "Kr–C": 3.96, "Molière": 4.583}, {"distance_Å": 1.2, "r²SCAN": 1.819, "LDA": 1.573, "PBE0": 1.735, "ωB97M-V": 1.759, "Hartree–Fock": 1.851, "MP2": 1.755, "CCSD(T)": 1.756, "ZBL": 1.683, "Kr–C": 3.078, "Molière": 3.669}, {"distance_Å": 1.3, "r²SCAN": 1.216, "LDA": 1.007, "PBE0": 1.143, "ωB97M-V": 1.16, "Hartree–Fock": 1.227, "MP2": 1.154, "CCSD(T)": 1.155, "ZBL": 1.287, "Kr–C": 2.422, "Molière": 2.965}, {"distance_Å": 1.4, "r²SCAN": 0.811, "LDA": 0.633, "PBE0": 0.748, "ωB97M-V": 0.76, "Hartree–Fock": 0.81, "MP2": 0.754, "CCSD(T)": 0.755, "ZBL": 0.995, "Kr–C": 1.925, "Molière": 2.414}, {"distance_Å": 1.5, "r²SCAN": 0.54, "LDA": 0.39, "PBE0": 0.486, "ωB97M-V": 0.495, "Hartree–Fock": 0.533, "MP2": 0.49, "CCSD(T)": 0.491, "ZBL": 0.777, "Kr–C": 1.545, "Molière": 1.978}, {"distance_Å": 1.6, "r²SCAN": 0.36, "LDA": 0.233, "PBE0": 0.313, "ωB97M-V": 0.319, "Hartree–Fock": 0.349, "MP2": 0.316, "CCSD(T)": 0.316, "ZBL": 0.611, "Kr–C": 1.25, "Molière": 1.629}, {"distance_Å": 1.8, "r²SCAN": 0.161, "LDA": 0.071, "PBE0": 0.125, "ωB97M-V": 0.13, "Hartree–Fock": 0.148, "MP2": 0.128, "CCSD(T)": 0.128, "ZBL": 0.387, "Kr–C": 0.835, "Molière": 1.119}, {"distance_Å": 2.0, "r²SCAN": 0.074, "LDA": 0.012, "PBE0": 0.047, "ωB97M-V": 0.051, "Hartree–Fock": 0.062, "MP2": 0.05, "CCSD(T)": 0.049, "ZBL": 0.252, "Kr–C": 0.572, "Molière": 0.779}, {"distance_Å": 2.2, "r²SCAN": 0.036, "LDA": -0.006, "PBE0": 0.015, "ωB97M-V": 0.019, "Hartree–Fock": 0.025, "MP2": 0.018, "CCSD(T)": 0.018, "ZBL": 0.167, "Kr–C": 0.399, "Molière": 0.548}], "closest_approach": {"about": "The turning point of a head-on collision with that energy in the centre-of-mass frame, by interpolating each method's energies.", "values": [{"energy_eV": 1, "distance_Å": {"r²SCAN": 1.348, "LDA": 1.301, "PBE0": 1.332, "ωB97M-V": 1.335, "Hartree–Fock": 1.349, "MP2": 1.334, "CCSD(T)": 1.334, "ZBL": 1.398, "Kr–C": 1.709, "Molière": 1.861}, "formulas'_errors_in_%_of_r²SCAN's_distance": {"ZBL": 3.7, "Kr–C": 26.8, "Molière": 38.0}, "of_the_methods_but_Hartree–Fock": {"spread_in_%_of_r²SCAN's_distance": 3.5, "against_ZBL": "all stop the atoms closer together"}}, {"energy_eV": 3, "distance_Å": {"r²SCAN": 1.075, "LDA": 1.049, "PBE0": 1.066, "ωB97M-V": 1.069, "Hartree–Fock": 1.081, "MP2": 1.07, "CCSD(T)": 1.07, "ZBL": 1.0, "Kr–C": 1.211, "Molière": 1.294}, "formulas'_errors_in_%_of_r²SCAN's_distance": {"ZBL": -6.9, "Kr–C": 12.6, "Molière": 20.4}, "of_the_methods_but_Hartree–Fock": {"spread_in_%_of_r²SCAN's_distance": 2.4, "against_ZBL": "all stop the atoms farther apart"}}, {"energy_eV": 10, "distance_Å": {"r²SCAN": 0.765, "LDA": 0.751, "PBE0": 0.762, "ωB97M-V": 0.764, "Hartree–Fock": 0.776, "MP2": 0.768, "CCSD(T)": 0.768, "ZBL": 0.652, "Kr–C": 0.774, "Molière": 0.789}, "formulas'_errors_in_%_of_r²SCAN's_distance": {"ZBL": -14.8, "Kr–C": 1.2, "Molière": 3.1}, "of_the_methods_but_Hartree–Fock": {"spread_in_%_of_r²SCAN's_distance": 2.2, "against_ZBL": "all stop the atoms farther apart"}}, {"energy_eV": 30, "distance_Å": {"r²SCAN": 0.4736, "LDA": 0.4663, "PBE0": 0.4732, "ωB97M-V": 0.4739, "Hartree–Fock": 0.4838, "MP2": 0.479, "CCSD(T)": 0.4788, "ZBL": 0.4114, "Kr–C": 0.4735, "Molière": 0.4665}, "formulas'_errors_in_%_of_r²SCAN's_distance": {"ZBL": -13.1, "Kr–C": 0.0, "Molière": -1.5}, "of_the_methods_but_Hartree–Fock": {"spread_in_%_of_r²SCAN's_distance": 2.7, "against_ZBL": "all stop the atoms farther apart"}}, {"energy_eV": 100, "distance_Å": {"r²SCAN": 0.2317, "LDA": 0.2319, "PBE0": 0.2315, "ωB97M-V": 0.2316, "Hartree–Fock": 0.2308, "MP2": 0.2318, "CCSD(T)": 0.2319, "ZBL": 0.2221, "Kr–C": 0.247, "Molière": 0.2406}, "formulas'_errors_in_%_of_r²SCAN's_distance": {"ZBL": -4.2, "Kr–C": 6.6, "Molière": 3.8}, "of_the_methods_but_Hartree–Fock": {"spread_in_%_of_r²SCAN's_distance": 0.2, "against_ZBL": "all stop the atoms farther apart"}}, {"energy_eV": 300, "distance_Å": {"r²SCAN": 0.1157, "LDA": 0.1159, "PBE0": 0.1156, "ωB97M-V": 0.1155, "Hartree–Fock": 0.1156, "MP2": 0.1157, "CCSD(T)": 0.1156, "ZBL": 0.1115, "Kr–C": 0.1211, "Molière": 0.1169}, "formulas'_errors_in_%_of_r²SCAN's_distance": {"ZBL": -3.6, "Kr–C": 4.7, "Molière": 1.0}, "of_the_methods_but_Hartree–Fock": {"spread_in_%_of_r²SCAN's_distance": 0.3, "against_ZBL": "all stop the atoms farther apart"}}]}, "momentum_transfer_cross_section": {"about": "The classical scattering integral of 1 − cos θ over the impact area, at that energy in the centre-of-mass frame, by our own quadrature. A calculated curve counts only where it's positive, so the pair's attraction is left out. The nuclear stopping is the energy that the moving atom loses to one at rest, integrated over the impact area, and so is that area times half its loss in a head-on collision. It's for the elements' mean masses, and leaves out electronic stopping.", "values": [{"energy_eV": 100, "area_Å²": {"r²SCAN": 0.307, "LDA": 0.302, "PBE0": 0.306, "ωB97M-V": 0.307, "Hartree–Fock": 0.31, "MP2": 0.31, "CCSD(T)": 0.31, "ZBL": 0.253, "Kr–C": 0.325, "Molière": 0.313}, "formulas'_errors_in_%_of_r²SCAN's_area": {"ZBL": -17.4, "Kr–C": 6.0, "Molière": 2.0}, "nuclear_stopping": {"He on He": {"energy_in_the_laboratory_eV": 200, "eV_Å²": {"r²SCAN": 30.7, "ZBL": 25.3}}}}, {"energy_eV": 300, "area_Å²": {"r²SCAN": 0.0826, "LDA": 0.0825, "PBE0": 0.0825, "ωB97M-V": 0.0824, "Hartree–Fock": 0.0826, "MP2": 0.0828, "CCSD(T)": 0.0827, "ZBL": 0.0745, "Kr–C": 0.0911, "Molière": 0.086}, "formulas'_errors_in_%_of_r²SCAN's_area": {"ZBL": -9.7, "Kr–C": 10.3, "Molière": 4.2}, "nuclear_stopping": {"He on He": {"energy_in_the_laboratory_eV": 600, "eV_Å²": {"r²SCAN": 24.8, "ZBL": 22.4}}}}]}, "electronic_states": {"about": "In r²SCAN. The screening is the energy as a share of the bare nuclei's repulsion. The spin is the excess of electrons with one spin over those with the other, or 2S. Where S² is well over S(S + 1), the determinant mixes several spin states, and its spin needn't be the true ground state's. Other methods' spins are given where their lowest configuration's differs. A dipole is positive if the second atom's end is. The next configuration's energy is over the lowest's, and is given only where one that was run lies within 1 eV. It has to differ in its numbers of σ, π, δ or φ electrons, or of doubly filled orbitals.", "values": [{"distance_Å": 0.05, "screening": 0.802, "electrons": "4 σ", "spin": 0, "S²": 0.0, "highest_filled_level_eV": -5.68, "starts_tried": 7}, {"distance_Å": 0.07, "screening": 0.733, "electrons": "4 σ", "spin": 0, "S²": 0.09, "highest_filled_level_eV": -5.64, "starts_tried": 8}, {"distance_Å": 0.1, "screening": 0.644, "electrons": "4 σ", "spin": 0, "S²": 0.24, "highest_filled_level_eV": -5.57, "starts_tried": 8}, {"distance_Å": 0.125, "screening": 0.58, "electrons": "4 σ", "spin": 0, "S²": 0.35, "highest_filled_level_eV": -5.51, "starts_tried": 8}, {"distance_Å": 0.15, "screening": 0.526, "electrons": "4 σ", "spin": 0, "S²": 0.47, "highest_filled_level_eV": -5.44, "next_configuration_eV": 0.88, "starts_tried": 8}, {"distance_Å": 0.2, "screening": 0.443, "electrons": "4 σ", "spin": 0, "S²": 0.72, "highest_filled_level_eV": -5.28, "next_configuration_eV": 0.32, "starts_tried": 9}, {"distance_Å": 0.25, "screening": 0.383, "electrons": "4 σ", "spin": 2, "S²": 2.0, "highest_filled_level_eV": -4.84, "starts_tried": 9}, {"distance_Å": 0.3, "screening": 0.34, "electrons": "4 σ", "spin": 2, "S²": 2.0, "highest_filled_level_eV": -4.4, "starts_tried": 9}, {"distance_Å": 0.35, "screening": 0.309, "electrons": "4 σ", "spin": 0, "S²": 0.64, "highest_filled_level_eV": -4.15, "spin_in_other_methods": {"ωB97M-V": 2, "Hartree–Fock": 2, "MP2": 2, "CCSD(T)": 2}, "next_configuration_eV": 0.08, "starts_tried": 9}, {"distance_Å": 0.4, "screening": 0.282, "electrons": "4 σ", "spin": 0, "S²": 0.15, "highest_filled_level_eV": -3.67, "spin_in_other_methods": {"Hartree–Fock": 2}, "next_configuration_eV": 0.86, "starts_tried": 6}, {"distance_Å": 0.45, "screening": 0.257, "electrons": "4 σ", "spin": 0, "S²": 0.0, "highest_filled_level_eV": -3.74, "starts_tried": 6}, {"distance_Å": 0.5, "screening": 0.235, "electrons": "4 σ", "spin": 0, "S²": 0.0, "highest_filled_level_eV": -4.11, "starts_tried": 5}, {"distance_Å": 0.6, "screening": 0.194, "electrons": "4 σ", "spin": 0, "S²": 0.0, "highest_filled_level_eV": -5.17, "starts_tried": 5}, {"distance_Å": 0.7, "screening": 0.156, "electrons": "4 σ", "spin": 0, "S²": 0.0, "highest_filled_level_eV": -6.58, "starts_tried": 5}, {"distance_Å": 0.8, "screening": 0.122, "electrons": "4 σ", "spin": 0, "S²": 0.0, "highest_filled_level_eV": -8.11, "starts_tried": 5}, {"distance_Å": 0.9, "screening": 0.0932, "electrons": "4 σ", "spin": 0, "S²": 0.0, "highest_filled_level_eV": -9.58, "starts_tried": 5}, {"distance_Å": 1.0, "screening": 0.07, "electrons": "4 σ", "spin": 0, "S²": 0.0, "highest_filled_level_eV": -10.89, "starts_tried": 5}, {"distance_Å": 1.1, "screening": 0.0518, "electrons": "4 σ", "spin": 0, "S²": 0.0, "highest_filled_level_eV": -12.0, "starts_tried": 5}, {"distance_Å": 1.2, "screening": 0.0379, "electrons": "4 σ", "spin": 0, "S²": 0.0, "highest_filled_level_eV": -12.91, "starts_tried": 5}, {"distance_Å": 1.3, "screening": 0.0274, "electrons": "4 σ", "spin": 0, "S²": 0.0, "highest_filled_level_eV": -13.66, "starts_tried": 5}, {"distance_Å": 1.4, "screening": 0.0197, "electrons": "4 σ", "spin": 0, "S²": 0.0, "highest_filled_level_eV": -14.25, "starts_tried": 5}, {"distance_Å": 1.5, "screening": 0.0141, "electrons": "4 σ", "spin": 0, "S²": 0.0, "highest_filled_level_eV": -14.73, "starts_tried": 5}, {"distance_Å": 1.6, "screening": 0.01, "electrons": "4 σ", "spin": 0, "S²": 0.0, "highest_filled_level_eV": -15.11, "starts_tried": 5}, {"distance_Å": 1.8, "screening": 0.00504, "electrons": "4 σ", "spin": 0, "S²": 0.0, "highest_filled_level_eV": -15.65, "starts_tried": 5}, {"distance_Å": 2.0, "screening": 0.00258, "electrons": "4 σ", "spin": 0, "S²": 0.0, "highest_filled_level_eV": -15.98, "starts_tried": 5}, {"distance_Å": 2.2, "screening": 0.00137, "electrons": "4 σ", "spin": 0, "S²": 0.0, "highest_filled_level_eV": -16.19, "starts_tried": 4}]}, "convergence_with_the_basis": [{"distance_Å": 0.05, "r²SCAN_eV": {"double_zeta": 924.0, "triple_zeta": 923.8, "quadruple_zeta": 923.8}, "triple_over_quadruple_in_%": 0.0}, {"distance_Å": 0.125, "r²SCAN_eV": {"double_zeta": 267.5, "triple_zeta": 267.4, "quadruple_zeta": 267.3}, "triple_over_quadruple_in_%": 0.0}, {"distance_Å": 0.5, "r²SCAN_eV": {"double_zeta": 27.34, "triple_zeta": 27.07, "quadruple_zeta": 27.04}, "triple_over_quadruple_in_%": 0.1}, {"distance_Å": 1.1, "r²SCAN_eV": {"double_zeta": 2.721, "triple_zeta": 2.714, "quadruple_zeta": 2.712}, "triple_over_quadruple_in_%": 0.1}], "against_VASP": {"about": "How close VASP's PAW files can come. These are other runs than those above: r²SCAN without spin and with Fermi smearing of 0.3 eV, for the pair and its atoms, so that both codes treat spin and occupations alike. The values are free energies. VASP had its PBE-made files, a cubic box of 11 Å and the stated cutoff. Its error is against PySCF with all electrons, and includes those of its frozen cores, its overlapping spheres, its cutoff and its box, and that of PySCF's basis. The box's reached 3.5% in tests with Cs, at 3 eV. VASP's error is given as a percentage only where the all-electron repulsion is over 3 eV. A null is a run that didn't converge or finish, as VASP's may not where its spheres overlap far.", "values": [{"distance_Å": 0.2, "all_electrons_eV": 127.8, "VASP_eV": {"He at 400 eV": 163.1, "He_GW at 900 eV": 156.0}, "error_in_%": {"He at 400 eV": 27.6, "He_GW at 900 eV": 22.0}}, {"distance_Å": 0.25, "all_electrons_eV": 89.03, "VASP_eV": {"He at 400 eV": 111.9, "He_GW at 900 eV": 110.4}, "error_in_%": {"He at 400 eV": 25.7, "He_GW at 900 eV": 24.0}}, {"distance_Å": 0.3, "all_electrons_eV": 66.0, "VASP_eV": {"He at 400 eV": 80.06, "He_GW at 900 eV": 81.49}, "error_in_%": {"He at 400 eV": 21.3, "He_GW at 900 eV": 23.5}}, {"distance_Å": 0.35, "all_electrons_eV": 50.97, "VASP_eV": {"He at 400 eV": 59.27, "He_GW at 900 eV": 61.47}, "error_in_%": {"He at 400 eV": 16.3, "He_GW at 900 eV": 20.6}}, {"distance_Å": 0.4, "all_electrons_eV": 40.56, "VASP_eV": {"He at 400 eV": 45.19, "He_GW at 900 eV": 47.39}, "error_in_%": {"He at 400 eV": 11.4, "He_GW at 900 eV": 16.9}}, {"distance_Å": 0.45, "all_electrons_eV": 32.93, "VASP_eV": {"He at 400 eV": 35.35, "He_GW at 900 eV": 37.21}, "error_in_%": {"He at 400 eV": 7.4, "He_GW at 900 eV": 13.0}}, {"distance_Å": 0.5, "all_electrons_eV": 27.07, "VASP_eV": {"He at 400 eV": 28.25, "He_GW at 900 eV": 29.64}, "error_in_%": {"He at 400 eV": 4.4, "He_GW at 900 eV": 9.5}}, {"distance_Å": 0.6, "all_electrons_eV": 18.59, "VASP_eV": {"He at 400 eV": 18.82, "He_GW at 900 eV": 19.38}, "error_in_%": {"He at 400 eV": 1.3, "He_GW at 900 eV": 4.3}}, {"distance_Å": 0.7, "all_electrons_eV": 12.8, "VASP_eV": {"He at 400 eV": 12.87, "He_GW at 900 eV": 13.01}, "error_in_%": {"He at 400 eV": 0.5, "He_GW at 900 eV": 1.6}}, {"distance_Å": 0.8, "all_electrons_eV": 8.766, "VASP_eV": {"He at 400 eV": 8.802, "He_GW at 900 eV": 8.828}, "error_in_%": {"He at 400 eV": 0.4, "He_GW at 900 eV": 0.7}}, {"distance_Å": 0.9, "all_electrons_eV": 5.963, "VASP_eV": {"He at 400 eV": 5.979, "He_GW at 900 eV": 5.995}, "error_in_%": {"He at 400 eV": 0.3, "He_GW at 900 eV": 0.5}}, {"distance_Å": 1.0, "all_electrons_eV": 4.033, "VASP_eV": {"He at 400 eV": 4.034, "He_GW at 900 eV": 4.05}, "error_in_%": {"He at 400 eV": 0.0, "He_GW at 900 eV": 0.4}}]}, "notes_on_the_results": {"doubts": ["At 0.4 Å a coupled-cluster amplitude is over 0.25, so one determinant describes the pair poorly, and MP2 and CCSD(T) are less sure there."]}, "run_times": ["a free atom's levels in PySCF, in r²SCAN and then Hartree–Fock, to choose its frozen core (1 atoms): 2 s on 16 vCPUs (AMD EPYC).", "all-electron runs of a free atom in PySCF: a search of its configurations in r²SCAN, and then LDA, PBE0, ωB97M-V, Hartree–Fock, MP2 and CCSD(T) (1 atoms): 6 s on 16 vCPUs (AMD EPYC).", "all-electron runs of the pair at each distance in PySCF: a search of its configurations in r²SCAN, and then LDA, PBE0, ωB97M-V, Hartree–Fock, MP2 and CCSD(T) (2 atoms): 78 s on 16 vCPUs (AMD EPYC).", "a search of the pair's configurations, in all-electron Hartree–Fock in PySCF (2 atoms): 7 s on 16 vCPUs (AMD EPYC).", "all-electron r²SCAN single points without spin in PySCF, of the pair and its atoms (2 atoms): 8 s on 16 vCPUs (AMD EPYC)."]}